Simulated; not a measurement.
{"formula": "Ca2ScS3", "space_group": "P-3m1", "property": "Bader charges", "method": {"name": "r²SCAN, with Bader's analysis of the density", "program": "our DFT code", "known_error": "In our tests on over 100 crystals, our DFT code's and VASP's mean charges of an element differed by 0.01 e in the median, and by about 0.3 e at most, in perchlorates, where our DFT code's match a calculation with all the electrons."}, "notes": ["A Bader charge is not an oxidation state: in a salt it's usually smaller, and in an alloy it also counts how the atoms share the space.", "Our own script averages the atoms' charges, and gives any maximum of the density on a bond between two like atoms of a non-metal or metalloid to those atoms.", "Electrons between the atoms, as in an electride, count as an atom's unless the density has a maximum there."], "values": {"mean_charges_e": {"Ca": 1.47, "Sc": 1.7, "S": -1.55}, "mean_basin_volumes_Å3": {"Ca": 12.9, "Sc": 11.3, "S": 29.4}}, "structure": {"cell": {"a": 3.874, "c": 9.654}, "sites": [["Ca", "2d", "1/3", "2/3", 0.3273], ["Sc", "1a", 0, 0, 0], ["S", "1b", 0, 0, 0.5], ["S", "2d", "1/3", "2/3", 0.8493]], "relaxed_in": "r²SCAN", "starting_structure": "a calculated one from the Open Quantum Materials Database"}, "ground_state": {"method": "r²SCAN", "program": "our DFT code", "energy_above_hull_meV_per_atom": 42, "magnetic_order": "none"}, "run_times": {"this_property": ["Our DFT code, r²SCAN single point with Bader charges (6 atoms, 845 k-points): 9 s on 4 vCPUs (AMD EPYC)."]}}